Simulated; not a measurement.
{"formula": "Li2Cu2TiTe4", "space_group": "C2/m", "property": "relaxed structure and formation energy", "method": {"name": "r²SCAN+rVV10", "program": "dft", "known_error": "On layered crystals in our tests, it missed measured formation enthalpies by 0.08 eV per atom and volumes by 1.9% on average. Its competing phases and elements may have used any of our builds. Put on one zero, their energies agreed within 0.13 meV per atom in nine of ten, but about one magnetic run in fifty ended in another state."}, "notes": ["A learned potential took the relaxation's first steps, and DFT finished it. No distortion of lower symmetry was looked for, except any that an order of spins or orbitals brings, so the crystal may be unstable against one.", "The values with spin–orbit coupling rest on a further run, with no atom moved and the spins started along c. All the others leave it out.", "The hull is built from a list of measured and predicted phases of these elements, in the same method. Most of those were relaxed by a learned potential and then loosely by DFT, which in a few left the potential's cell as it was.", "In our tests the cohesive energies of 22 transition metals missed by 0.4 eV per atom on average, and a compound carries its elements' errors in proportion.", "The states at the Fermi level are averaged over about 0.1 eV.", "A label such as Te1 counts that element's sites, in the structure's order.", "The formation energy is relative to bcc Li, fcc Cu, ω-Ti (lower in r²SCAN+rVV10 than its usual form) and trigonal Te.", "Our list of phases has no other structure of this formula, so none was compared."], "caution": "Some of these results are doubtful; see the notes after them.", "structure": {"cell": {"a": 14.918, "b": 3.922, "c": 7.829, "beta": 118.75}, "sites": [["Li", "4i", 0.1261, 0, 0.6721], ["Cu", "4i", 0.3133, 0, 0.0172], ["Ti", "2a", 0, 0, 0], ["Te", "4i", 0.2155, 0, 0.2248], ["Te", "4i", 0.4931, 0, 0.7372]], "relaxed_in": "r²SCAN+rVV10", "before_relaxation": {"source": "a calculated one from the Alexandria database", "space_group": "C2/m", "cell": {"a": 14.897, "b": 3.935, "c": 8.101, "beta": 117.81}, "sites": [["Li", "4i", 0.1269, 0, 0.7063], ["Cu", "4i", 0.3167, 0, 0.0165], ["Ti", "2a", 0, 0, 0], ["Te", "4i", 0.2151, 0, 0.2206], ["Te", "4i", 0.4916, 0, 0.7412]]}}, "values": {"formation_energy_eV_per_atom": -0.631, "energy_above_hull_meV_per_atom": 85, "cohesive_energy_eV_per_atom": 3.57, "band_gap_eV": 0.0, "states_at_fermi_level_per_eV_per_atom": 0.16, "unenhanced_sommerfeld_coefficient_mJ_per_K2_per_mol_of_atoms": 0.37, "density_g_per_cm3": 5.78, "volume_Å3_per_atom": 22.31, "magnetic_order": "antiferromagnetic", "kind_of_order_is_decided_in_this_method": false, "net_moment_μB_per_formula_unit": 0.0, "formation_energy_with_spin_orbit_eV_per_atom": -0.626, "band_gap_with_spin_orbit_eV": 0.0, "states_at_fermi_level_with_spin_orbit_per_eV_per_atom": 0.16, "dimensions_of_bonding": 2, "is_polar": false, "nearest_neighbours_Å": {"Cu–Te": 2.59, "Li–Cu": 2.8, "Ti–Te": 2.81}, "neighbours": {"Li": "3 Cu (1 at 2.80 and 2 at 2.91 Å), 6 Te (2 at 2.87, 2 at 3.00 and 2 at 3.43 Å) and 1 Li at 3.41 Å [LiTe₆ trigonal prism; 1 more Te at 3.87 Å]", "Cu": "4 Te (1 at 2.59, 2 at 2.61 and 1 at 2.66 Å), 2 Cu at 2.65 Å and 3 Li (1 at 2.80 and 2 at 2.91 Å) [CuTe₄ tetrahedron, angles 97 to 120°]", "Ti": "6 Te (4 at 2.81 and 2 at 2.83 Å) [TiTe₆ octahedron, angles 85 to 95°]", "Te1": "3 Cu (2 at 2.61 and 1 at 2.66 Å), 1 Ti at 2.83 Å and 2 Li at 2.87 Å", "Te2": "1 Cu at 2.59 Å, 2 Ti at 2.81 Å and 4 Li (2 at 3.00 and 2 at 3.43 Å)"}, "shortest_distances_of_other_pairs_Å": {"Cu–Ti": 3.46, "Li–Ti": 3.84, "Ti–Ti": 3.92}, "lowest_mixture_of_other_formulas": [{"formula": "Cu2TiTe3", "space_group": "C2/m", "share_of_atoms": 0.667, "formation_energy_eV_per_atom": -0.485, "structure_is_from": "the Materials Project"}, {"formula": "Li2Te", "space_group": "Fm-3m", "share_of_atoms": 0.333, "formation_energy_eV_per_atom": -1.178, "structure_is_from": "the Materials Project"}], "energy_above_that_mixture_meV_per_atom": 85}, "notes_on_the_results": {"notes": ["Through its 6 Te, Li shares faces with 3 Li, edges with 2 Li, 3 Cu and 2 Ti, and corners with 4 Cu and 6 Ti. Through its 4 Te, Cu shares edges with 3 Li, 2 Cu and 2 Ti, and corners with 4 Li, 2 Cu (Cu–Te–Cu 97°) and 1 Ti. Through its 6 Te, Ti shares edges with 4 Li, 4 Cu and 2 Ti, and corners with 12 Li and 2 Cu.", "The strongest bonds, judged by their lengths, form layers, and the shortest contact between those is Li–Li at 3.41 Å.", "The magnetic order is undecided, since the lowest states are too close to rank with confidence. DFT often gives a metal weak moments that the real one lacks, so this one's may not be real.", "It has no gap, as the valence and conduction bands overlap, by at least 0.30 eV.", "With spin–orbit coupling it has no gap, as the valence and conduction bands overlap by at least 0.29 eV. Without it there is none, as they overlap by at least 0.30 eV. The two overlaps come from different k-points, so a change in them needn't all be the coupling's."]}, "run_times": {"relaxation_and_ground_state": ["The learned potential PET-MAD, first guess at the structure, which DFT may not use (9 atoms): 15 s on 4 vCPUs (AMD EPYC).", "r²SCAN+rVV10 single point, 2 runs (9 atoms): 13 s (48 k-points, spin-polarised) and 18 s (200 k-points, light settings) on 4 vCPUs (Intel Xeon).", "r²SCAN+rVV10 single point, 9 runs (spin-polarised, light settings): from 8 s (9 atoms, 192 k-points) to 50 s (18 atoms, 96 k-points) on 16 vCPUs, summing to 2.7 min.", "r²SCAN+rVV10 relaxation, 4 runs (spin-polarised): from 29 s (9 atoms, 512 k-points, 3 steps) to 64 s (9 atoms, 200 k-points, 9 steps) on 16 vCPUs (Intel Xeon), summing to 3.0 min.", "r²SCAN+rVV10 single point with band energies, 3 runs (18 atoms, 256 k-points, spin-polarised): from 20 s (bands at 15 k-points) to 2.8 min (bands at 190 k-points) on 16 vCPUs, summing to 4.6 min.", "r²SCAN+rVV10 single point with density of states (18 atoms, 48 k-points, 384-point k-mesh for the density of states, spin-polarised): 51 s on 16 vCPUs (Intel Xeon).", "r²SCAN+rVV10+SOC single point with density of states (18 atoms, 48 k-points, 384-point k-mesh for the density of states): 2.5 min on 16 vCPUs (Intel Xeon).", "r²SCAN+rVV10+SOC single point with band energies (18 atoms, 48 k-points, bands at 14 k-points): 30 s on 16 vCPUs (AMD EPYC).", "Together these used 3.8 vCPU-hours."]}}